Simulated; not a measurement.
{"fragment": "CH2CHCH2", "formula": "C3H5", "face": "TiN(100)", "about": "Part of a network of reactions for the thermal atomic layer deposition of TiN on itself. The slab was cut from the crystal at rev-vdW-DF2's lattice (a = 4.230 Å), and is 6.4 Å thick, with its lowest 50% of atoms held and N and Ti outermost. In rev-vdW-DF2 it had the lowest surface energy of 6 endings with the film's own formula, of 6 low-index faces that aren't polar, each in its smallest cell. In rev-vdW-DF2's tests of this slab with Cl, CO and an adatom, a finer k-mesh than the energies' moved an energy of adsorption by up to 0.03 eV (1.4%), a wider cell (where the site was the same) by 0.010 eV (0.5%), and more held layers by 0.12 eV (6.2%), where the percentages are of those energies' mean size. Its low work function can bring the program's warning of density in the vacuum, but 7.5 Å more vacuum moved the energies of NH₃, NH₂ and Br by under 0.001 eV (0.1% of their binding). Vibrations are taken on a rigid slab, so by the reduced mass the stretch of a bond to one of its N, other than H's, can be a quarter or more too low.", "method": "Plane-wave PAW DFT. rev-vdW-DF2 made the structures and vibrations, from starts that learned potentials proposed, and r²SCAN+rVV10, optB88-vdW and RPBE are single points on those structures. optB88-vdW is close kin to rev-vdW-DF2, so their agreement shows little, and RPBE has no dispersion, so it binds large fragments too weakly. A star marks what is adsorbed. Each fragment is alone in its cell on a clean face, where a film that grows is crowded and rough. Energies are electronic, with no zero-point energy unless they say so. The slab is Ti48N48, with its lowest 48 atoms held, in a cell of 1.07 nm² by 22.5 Å, with a dipole correction. Its k-mesh is 2×2 shifted for structures and 3×3 for energies, which are extrapolated from a Gaussian smearing of 0.2 eV. Each energy had a search for lower electronic states. rev-vdW-DF2's also tested for a magnet, and the other methods have spin only where it found one. Free molecules and solids were relaxed in rev-vdW-DF2 too, in cells and meshes of their own, and each method has one cutoff for them and the slab. Atoms count as bonded within 1.22 times the sum of their covalent radii plus 0.1 Å, and hollows of different stacking aren't told apart. Wavenumbers are with the slab held still, so by the reduced mass the stretch of a bond to one of its atoms is too low, by up to about half where that atom is much the lighter.", "search": "The learned potential PET-MAD relaxed 112 starts, which were made by docking it at random sites. It then tried 64 changes to the lowest. Another learned potential relaxed 144 more starts. DFT relaxed 2 of the proposed structures.", "known_errors": ["Against 9 binding energies of H, O and small molecules on Ru, Rh and Ir, derived from measurements, the mean absolute error was 0.33 eV (29% of the mean size) in rev-vdW-DF2, 0.49 (43%) in r²SCAN+rVV10, 0.33 (29%) in optB88-vdW and 0.29 (25%) in RPBE. In rev-vdW-DF2, all of them were too strong. RPBE's error is mostly that of NH₃ and two alkanes, which it binds too weakly or not at all. In rev-vdW-DF2, 7 differences between them of over 0.2 eV (0.61 on average) were 25% off, and 100% had the right sign. So rev-vdW-DF2 missed our pass mark (0.2 eV and 25%, with differences under 50% off and 85% right in sign). Trends between faces are barely tested. No measured case had a halogen, a precursor or a large ligand, or was on Mo or a compound.", "A random 75 early fragments were searched again, about three times as hard and from another seed. In rev-vdW-DF2 that found a state over 0.1 eV lower (3% of a mean formation energy) in 6 of them, by at most 0.8 eV. The larger ones among them had had about 50 to 65 starts on PET-MAD, where later ones have 112."], "formation_energy_eV": {"reaction": "3 CH4(g) → CH2CHCH2* + 3.5 H2(g)", "rev-vdW-DF2": 2.48, "r²SCAN+rVV10": 2.61, "optB88-vdW": 2.32, "RPBE": 3.47, "range": "1.15 eV, 42% of their mean size (0.29 eV without RPBE)", "signs": "agree"}, "in_rev-vdW-DF2": {"bonded": "C to 1 Ti (×2)", "bonds_to_the_slab_Å": {"C1–Ti(s)": [2.41], "C6–Ti(s)": [2.41]}, "own_bonds_Å": {"C1–H2": 1.09, "C1–H3": 1.09, "C1–C4": 1.4, "C4–H5": 1.1, "C4–C6": 1.4, "C6–H7": 1.09, "C6–H8": 1.09}, "bader_charge_e": -0.55, "bader_charges_e": {"C1": -0.25, "H2": 0.0, "H3": -0.01, "C4": -0.02, "H5": -0.0, "C6": -0.25, "H7": 0.0, "H8": -0.01}, "work_function_eV": {"clean": 3.17, "with_it": 3.53}, "d_band_centre_of_the_bonded_atoms_when_clean_eV": 0.79, "largest_move_of_a_slab_atom_Å": 0.14, "wavenumbers_cm-1": "100 106 136 234 238 367 420 637 675 698 831 933 968 1008 1208 1244 1373 1437 1508 2996 3003 3006 3085 3088", "poses_and_their_eV_above_it_on_the_structures_mesh": [["C to 1 Ti (×2)", 0.0], ["C to 1 Ti (×2)", 0.43]], "structure_Å": "C1 0.00 0.00 2.38; H2 0.96 0.39 2.73; H3 -0.85 0.68 2.53; C4 -0.22 -1.38 2.50; H5 0.68 -1.99 2.62; C6 -1.42 -2.10 2.38; H7 -1.42 -3.14 2.72; H8 -2.36 -1.57 2.52; Ti(s) 0.28 0.09 -0.01; Ti(s) -1.37 -2.39 -0.01"}, "run_times": ["a search for a fragment's poses with the learned potential PET-MAD (104 atoms): 360 s on 16 vCPUs (AMD EPYC).", "relaxations with a learned potential, and not DFT (104 atoms): 13 s on one shared H100.", "rev-vdW-DF2 relaxation of a slab, 3 runs (96 to 104 atoms): 45 to 138 s each on 16 vCPUs (AMD EPYC, Intel Xeon).", "rev-vdW-DF2 single point on a slab, with a search for lower electronic states, 3 runs (96 to 104 atoms): 50 to 463 s each on 16 vCPUs (AMD EPYC, Intel Xeon).", "r²SCAN+rVV10 single point on a slab, with a search for lower electronic states, 2 runs (96 to 104 atoms): 131 to 162 s each on 16 vCPUs (AMD EPYC).", "optB88-vdW single point on a slab, with a search for lower electronic states, 2 runs (96 to 104 atoms): 67 to 105 s each on 16 vCPUs (Intel Xeon).", "RPBE single point on a slab, with a search for lower electronic states, 2 runs (96 to 104 atoms): 47 to 116 s each on 16 vCPUs (Intel Xeon).", "rev-vdW-DF2 force constants of an adsorbate by finite differences in the DFT code, 2 runs (104 atoms): 313 to 356 s each on 16 vCPUs (AMD EPYC)."]}